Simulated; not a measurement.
{"material": "I4/mcm Mo₂B(001) on Pm-3m NiAl(110)", "family": "joints between two conductors", "design": {"substrate": "NiAl", "film": "Mo2B", "fit": 1}, "method": "One abrupt interface between two stoichiometric slabs in vacuum, at 0 K, with the film strained to the substrate. Indices are on the axes of each space group's standard setting. Each crystal was relaxed beforehand in r²SCAN+rVV10 in VASP. The learned potential PET-MAD ranked its faces and endings, and with D3 chose the arrangement, and but for magnetic metals and some other magnets set the film's thinning and inner displacements and each slab's far face, which DFT holds as they are. r²SCAN+rVV10 in our DFT code (PAW, 480 eV, dipole correction) relaxed up to 6 Å on each side of the interface, and the same atoms of each slab alone, for up to three pairs of endings. The values are those of the pair with the highest work of separation less the cost of its two cuts, which is the potential's less what the bare slabs gain in DFT.", "check_against_measurements": {"summary": "The works were compared with published values for 30 pairs. The 6 pairs of solid elements, whose values rest on estimated surface energies, were 0.27 J/m² off (root mean square), but the 24 of a metal on a carbide, nitride or boride, mostly measured as liquid drops and then raised by 28% (the median by which the solid metals' calculated surface energies exceed their liquids' measured surface tensions), were 1.3 J/m² too high on average, and their differences hardly beat predicting none (1.15 against 1.26 J/m²). The work functions of 41 faces, nearly all of elements, were 0.31 eV off, and 0.11 eV too low on average. Works between other compounds, and the distance, are unchecked. About a fifth of the library was added after this comparison: most of its magnets, ordered alloys and semimetals, every crystal of over 24 atoms, and those with Pr, Nd or a noble gas.", "properties": {"work of separation": {"bar": "missed, with an error in a change of 1.18 J/m², against a bar of 0.45 and 1.44 for predicting no change", "least_change_taken_as_resolved": "1.45 J/m²"}, "contact potential": {"bar": "missed, with an error in a change of 0.41 eV, against a bar of 0.30 and 0.82 for predicting no change", "least_change_taken_as_resolved": "0.45 eV"}}}, "warnings": ["Nothing tests how far the two crystals would react in time, or whether this interface could be grown. Other faces, endings or oxygen contents can give very different values."], "substrate": {"formula": "NiAl", "space_group": "Pm-3m", "lattice_lengths_A": [2.857, 2.857, 2.857], "face": "(110)", "cells_in_the_ending": 1, "outer_planes_before_relaxing": "NiAl, NiAl at 2.0 Å", "on_the_relaxed_bare_face": "each element's outermost atom lies at a depth of 0.0 Å for Al and 0.2 Å for Ni", "bare_work_function_eV": 4.91}, "film": {"formula": "Mo2B", "space_group": "I4/mcm", "lattice_lengths_A": [5.533, 5.533, 4.753], "face": "(001)", "cells_in_the_ending": 1, "outer_planes_before_relaxing": "Mo₄, B₂ at 1.2 Å, Mo₄ at 2.4 Å", "on_the_relaxed_bare_face": "each element's outermost atom lies at a depth of 0.0 Å for Mo and 0.8 Å for B", "note": "The lattice lengths are the unstrained crystal's, and the bare levels the strained film's.", "bare_work_function_eV": 4.94}, "fit": "3 cells of Mo₂B(001) on 8 of NiAl(110), with [1-10] along [1-10], in 92.4 Å² and 186 atoms; the film is strained by +3.3% and −2.6% in the plane and −0.1% along its normal", "values": {"work_of_separation_J_per_m2": 4.14, "shortest_distance_across_A": 2.49, "contact_potential_eV": 0.03}, "standard_errors": {"work_of_separation_J_per_m2": 0.06, "contact_potential_eV": 0.05, "shortest_distance_across_A": 0.28}, "definitions": {"work_of_separation_J_per_m2": "The energy to part the interface into two relaxed slabs, with the film still strained.", "shortest_distance_across_A": "The shortest distance between an atom of the substrate and one of the film.", "contact_potential_eV": "The film's work function less the substrate's, on the bare faces that join.", "standard_errors": "Rough allowances for tied endings, a field in a slab, charge in r²SCAN's bands or a semimetal's gap on the k-mesh. They aren't statistical, and leave out the method's own error."}, "search": ["the learned potential PET-MAD, with D3's dispersion, relaxed 30 placings of 3 pairs of endings, and has a work of separation of 4.28 J/m² for this one", "NiAl ends, before relaxing and in one cell of its face, in NiAl, NiAl at 2.0 Å", "Mo₂B ends, before relaxing and in one cell of its face, in Mo₄, B₂ at 1.2 Å, Mo₄ at 2.4 Å"], "other_endings": ["in the same DFT with Mo₂B ending in B, Mo₄ at 1.2 Å, B₂ at 2.4 Å (the cut goes through a plane of B₂, and leaves it partly filled, with B), which ranks 0.10 J/m² behind: contact potential +0.12 eV and work of separation 4.02 J/m², with a bare work function of 5.03 eV for Mo₂B and B–Ni nearest across (its joined cell's furthest atom, of B, moved 0.47 Å)", "in the same DFT with Mo₂B ending in B₂, Mo₄ at 1.2 Å, B₂ at 2.4 Å, which ranks 0.39 J/m² behind: contact potential +0.25 eV and work of separation 3.77 J/m², with a bare work function of 5.16 eV for Mo₂B and B–Ni nearest across (its joined cell's furthest atom, of B, moved 0.46 Å)", "another pair of endings ties with the first, in this ranking or in the potential's alone, so its values could have come first"], "bonding": "shortest distance across 2.49 Å (Mo–Ni, the film's atom first); contacts within 1.17 times their covalent radii and 0.7 Å of both atoms' shortest: Mo–Ni 26.0 per nm² at 2.49–3.12 Å, Mo–Al 21.7 per nm² at 2.52–3.20 Å", "structure": {"cell_A": [[0.0, 8.082, 0.0], [-11.429, -4.041, 0.0], [0.0, 0.0, 35.84]], "symbols": "Ni Al Ni Al Ni Al Ni Al Ni Al Ni Al Ni Al Ni Al Ni Al Ni Al Ni Al Ni Al Ni Al Ni Al Ni Al Ni Al Ni Al Ni Al Ni Al Ni Al Ni Al Ni Al Ni Al Ni Al Ni Al Ni Al Ni Al Ni Al Ni Al Ni Al Ni Al Ni Al Ni Al Ni Al Ni Al Ni Al Ni Al Ni Al Ni Al Ni Al Ni Al Ni Al Ni Al Ni Al Ni Al Ni Al Ni Al Ni Al B B Mo Mo Mo Mo B B Mo Mo Mo Mo B B Mo Mo Mo Mo B B Mo Mo Mo Mo B B Mo Mo Mo Mo B B Mo Mo Mo Mo B B Mo Mo Mo Mo B B Mo Mo Mo Mo B B Mo Mo Mo Mo B B Mo Mo Mo Mo B B Mo Mo Mo Mo B B Mo Mo Mo Mo B B Mo Mo Mo Mo B B Mo Mo Mo Mo B B Mo Mo Mo Mo", "substrate_atoms": 96, "positions_from_the_learned_potential_A": [[-8.57, 2.02, 6.83], [-7.14, 0.0, 6.69], [-8.57, -0.0, 8.81], [-7.14, 2.02, 8.76], [-8.57, 2.02, 10.78], [-7.14, -0.0, 10.79], [-8.54, 0.0, 12.83], [-7.15, 2.02, 12.82], [-8.54, 2.02, 14.86], [-7.14, 0.01, 14.96], [-8.79, 0.04, 17.03], [-7.14, 2.02, 16.93], [-8.57, -2.02, 6.83], [-7.14, 4.04, 6.69], [-8.57, 4.04, 8.81], [-7.14, -2.02, 8.76], [-8.57, -2.02, 10.78], [-7.14, 4.04, 10.79], [-8.54, 4.04, 12.83], [-7.14, -2.02, 12.82], [-8.54, -2.02, 14.85], [-7.14, 4.03, 14.96], [-8.78, 4.0, 17.02], [-7.14, -2.01, 16.88], [-5.71, 2.02, 6.83], [-4.29, 0.0, 6.69], [-5.72, -0.0, 8.81], [-4.29, 2.02, 8.76], [-5.71, 2.02, 10.78], [-4.29, -0.0, 10.79], [-5.74, 0.01, 12.83], [-4.32, 2.02, 12.8], [-5.75, 2.02, 14.85], [-4.3, 0.0, 14.82], [-5.49, 0.04, 17.01], [-4.13, 2.03, 16.67], [-5.71, -2.02, 6.83], [-4.29, 4.04, 6.69], [-5.72, 4.04, 8.81], [-4.29, 6.06, 8.76], [-5.71, 6.06, 10.78], [-4.29, 4.04, 10.79], [-5.75, 4.04, 12.83], [-4.32, 6.06, 12.78], [-5.74, -2.02, 14.85], [-4.3, 4.04, 14.81], [-5.5, 4.0, 17.02], [-4.26, 6.06, 16.8], [-2.86, 2.02, 6.83], [-1.43, 0.0, 6.69], [-2.86, -0.0, 8.81], [-1.43, 2.02, 8.76], [-2.86, 2.02, 10.78], [-1.43, -0.0, 10.79], [-2.89, 0.02, 12.78], [-1.41, 2.02, 12.75], [-2.8, 2.02, 14.7], [-1.43, 0.0, 14.71], [-2.76, 0.13, 16.73], [-1.24, 2.02, 16.71], [-2.86, 6.06, 6.83], [-1.43, 4.04, 6.69], [-2.86, 4.04, 8.81], [-1.43, 6.06, 8.76], [-2.86, 6.06, 10.78], [-1.43, 4.04, 10.79], [-2.89, 4.03, 12.78], [-1.45, 6.06, 12.75], [-2.9, 6.06, 14.73], [-1.43, 4.04, 14.71], [-2.76, 3.93, 16.72], [-1.61, 6.07, 16.72], [-11.43, -2.02, 6.83], [-10.0, 4.04, 6.69], [-0.0, 8.08, 8.81], [-10.0, -2.02, 8.76], [-11.43, -2.02, 10.78], [-10.0, 4.04, 10.79], [-11.39, 4.03, 12.78], [-9.96, -2.02, 12.78], [-11.38, -2.02, 14.73], [-9.99, 4.04, 14.82], [-0.1, 7.98, 16.72], [-10.02, -2.02, 16.8], [-11.43, 2.02, 6.83], [-10.0, 0.0, 6.69], [-0.0, 4.04, 8.81], [-10.0, 2.02, 8.76], [-11.43, 2.02, 10.78], [-10.0, -0.0, 10.79], [-11.39, 0.01, 12.78], [-9.97, 2.02, 12.8], [-0.06, 6.06, 14.71], [-9.99, 0.0, 14.82], [-0.1, 4.15, 16.73], [-10.17, 2.02, 16.7], [-9.03, 4.04, 29.15], [-9.03, 0.0, 29.14], [-9.63, 2.03, 28.48], [-8.43, -2.02, 28.48], [-10.93, -3.38, 28.46], [-7.12, 3.38, 28.46], [-9.03, 0.0, 27.3], [-9.03, 4.04, 27.3], [-9.62, -2.02, 26.14], [-8.43, 2.02, 26.14], [-7.12, 4.69, 26.13], [-10.93, 3.4, 26.13], [-9.03, 4.05, 24.94], [-9.03, 0.0, 24.94], [-9.65, 2.02, 23.76], [-8.42, -2.02, 23.77], [-10.94, -3.37, 23.75], [-7.12, 3.38, 23.77], [-9.03, 0.01, 22.57], [-9.03, 4.04, 22.57], [-9.66, -2.02, 21.42], [-8.41, 2.02, 21.41], [-7.12, 4.71, 21.43], [-10.94, 3.4, 21.38], [-9.05, 4.06, 20.27], [-9.05, -0.02, 20.27], [-9.36, 2.02, 19.08], [-8.54, -2.02, 19.09], [-10.91, -3.4, 19.04], [-7.13, 3.58, 19.1], [-5.22, 0.0, 29.15], [-5.22, 4.04, 29.14], [-5.82, -2.02, 28.48], [-4.62, 2.02, 28.48], [-7.12, 0.66, 28.46], [-3.31, -0.66, 28.46], [-5.22, 4.04, 27.3], [-5.22, 0.0, 27.3], [-5.81, 2.02, 26.14], [-4.62, 6.06, 26.14], [-3.31, 0.65, 26.13], [-7.12, -0.64, 26.13], [-5.22, 0.0, 24.94], [-5.22, 4.04, 24.94], [-5.83, -2.02, 23.76], [-4.59, 2.02, 23.76], [-7.12, 0.67, 23.77], [-3.3, -0.66, 23.75], [-5.21, 4.04, 22.57], [-5.21, 0.01, 22.58], [-5.83, 2.02, 21.41], [-4.59, 6.06, 21.41], [-3.3, 0.65, 21.37], [-7.12, -0.67, 21.43], [-5.2, -0.02, 20.25], [-5.2, 4.06, 20.25], [-5.73, -2.02, 19.09], [-4.88, 2.02, 19.07], [-7.13, 0.45, 19.09], [-3.33, -0.65, 19.03], [-1.41, 4.04, 29.15], [-1.41, 0.0, 29.14], [-2.01, 2.03, 28.48], [-0.81, 6.07, 28.48], [-3.31, 4.7, 28.46], [-10.93, -0.66, 28.46], [-1.41, 0.0, 27.3], [-1.41, 4.04, 27.3], [-2.0, 6.06, 26.14], [-0.81, 2.02, 26.14], [-10.93, 0.65, 26.13], [-3.31, 3.4, 26.13], [-1.41, 4.05, 24.94], [-1.41, 0.0, 24.94], [-2.02, 2.02, 23.74], [-0.8, 6.06, 23.75], [-3.31, 4.71, 23.75], [-10.93, -0.66, 23.75], [-1.41, 0.0, 22.57], [-1.41, 4.04, 22.58], [-2.0, 6.06, 21.35], [-0.82, 2.02, 21.34], [-10.94, 0.65, 21.38], [-3.3, 3.4, 21.37], [-1.41, 4.04, 20.11], [-1.41, 0.01, 20.12], [-2.16, 2.03, 19.08], [-0.66, 6.07, 19.09], [-3.33, 4.68, 19.03], [-10.91, -0.64, 19.04]], "relaxed_positions_A": [[-8.57, 2.02, 6.83], [-7.14, 0.0, 6.69], [-8.57, -0.0, 8.81], [-7.14, 2.02, 8.76], [-8.57, 2.02, 10.78], [-7.14, 0.0, 10.79], [-8.54, 0.0, 12.83], [-7.14, 2.02, 12.84], [-8.55, 2.02, 14.89], [-7.14, 0.01, 14.98], [-8.79, 0.04, 17.06], [-7.14, 2.02, 16.95], [-8.57, -2.02, 6.83], [-7.14, 4.04, 6.69], [-8.57, 4.04, 8.81], [-7.14, -2.02, 8.76], [-8.57, -2.02, 10.78], [-7.14, 4.04, 10.79], [-8.54, 4.04, 12.84], [-7.14, -2.02, 12.83], [-8.54, -2.02, 14.88], [-7.14, 4.03, 14.99], [-8.79, 4.01, 17.06], [-7.14, -2.02, 16.93], [-5.71, 2.02, 6.83], [-4.29, 0.0, 6.69], [-5.72, -0.0, 8.81], [-4.29, 2.02, 8.76], [-5.71, 2.02, 10.78], [-4.29, 0.0, 10.79], [-5.75, 0.0, 12.84], [-4.32, 2.02, 12.8], [-5.74, 2.02, 14.88], [-4.31, 0.0, 14.83], [-5.49, 0.04, 17.06], [-4.12, 2.02, 16.72], [-5.71, -2.02, 6.83], [-4.29, 4.04, 6.69], [-5.72, 4.04, 8.81], [-4.29, 6.06, 8.76], [-5.71, 6.06, 10.78], [-4.29, 4.04, 10.79], [-5.75, 4.04, 12.83], [-4.32, 6.06, 12.8], [-5.75, -2.02, 14.88], [-4.31, 4.04, 14.83], [-5.49, 4.01, 17.05], [-4.26, 6.06, 16.83], [-2.86, 2.02, 6.83], [-1.43, 0.0, 6.69], [-2.86, -0.0, 8.81], [-1.43, 2.02, 8.76], [-2.86, 2.02, 10.78], [-1.43, 0.0, 10.79], [-2.9, 0.02, 12.79], [-1.4, 2.02, 12.76], [-2.81, 2.02, 14.73], [-1.43, 0.0, 14.72], [-2.75, 0.11, 16.74], [-1.26, 2.02, 16.74], [-2.86, 6.06, 6.83], [-1.43, 4.04, 6.69], [-2.86, 4.04, 8.81], [-1.43, 6.06, 8.76], [-2.86, 6.06, 10.78], [-1.43, 4.04, 10.79], [-2.9, 4.02, 12.78], [-1.45, 6.06, 12.76], [-2.9, 6.06, 14.76], [-1.43, 4.04, 14.71], [-2.74, 3.94, 16.73], [-1.6, 6.07, 16.76], [-11.43, -2.02, 6.83], [-10.0, 4.04, 6.69], [-0.0, 8.08, 8.81], [-10.0, -2.02, 8.76], [-11.43, -2.02, 10.78], [-10.0, 4.04, 10.79], [-11.39, 4.02, 12.79], [-9.96, -2.02, 12.8], [-11.38, -2.02, 14.76], [-9.98, 4.04, 14.84], [-0.11, 7.98, 16.75], [-10.03, -2.02, 16.83], [-11.43, 2.02, 6.83], [-10.0, 0.0, 6.69], [-0.0, 4.04, 8.81], [-10.0, 2.02, 8.76], [-11.43, 2.02, 10.78], [-10.0, 0.0, 10.79], [-11.39, 0.02, 12.79], [-9.96, 2.02, 12.81], [-0.04, 6.06, 14.74], [-9.98, 0.0, 14.84], [-0.12, 4.14, 16.74], [-10.17, 2.02, 16.74], [-9.03, 4.04, 29.2], [-9.03, 0.0, 29.2], [-9.63, 2.02, 28.53], [-8.43, -2.02, 28.53], [-10.93, -3.38, 28.51], [-7.12, 3.38, 28.51], [-9.03, 0.0, 27.36], [-9.03, 4.04, 27.36], [-9.62, -2.02, 26.2], [-8.44, 2.02, 26.2], [-7.12, 4.69, 26.18], [-10.93, 3.4, 26.18], [-9.03, 4.04, 24.99], [-9.03, 0.0, 24.99], [-9.65, 2.03, 23.82], [-8.43, -2.03, 23.82], [-10.93, -3.39, 23.81], [-7.13, 3.39, 23.82], [-9.03, 0.0, 22.64], [-9.03, 4.04, 22.6], [-9.67, -2.01, 21.47], [-8.41, 2.02, 21.46], [-7.11, 4.73, 21.47], [-10.96, 3.39, 21.43], [-9.05, 4.06, 20.35], [-9.06, -0.02, 20.3], [-9.34, 2.03, 19.12], [-8.57, -2.02, 19.15], [-10.93, -3.42, 19.08], [-7.14, 3.6, 19.12], [-5.22, 0.0, 29.2], [-5.22, 4.04, 29.2], [-5.82, -2.02, 28.53], [-4.62, 2.02, 28.53], [-7.12, 0.66, 28.51], [-3.31, -0.66, 28.51], [-5.22, 4.04, 27.36], [-5.22, 0.0, 27.36], [-5.81, 2.02, 26.2], [-4.63, 6.06, 26.2], [-3.31, 0.65, 26.18], [-7.12, -0.64, 26.18], [-5.22, 0.0, 24.99], [-5.22, 4.04, 24.99], [-5.82, -2.01, 23.82], [-4.6, 2.02, 23.82], [-7.12, 0.66, 23.82], [-3.32, -0.65, 23.82], [-5.22, 4.04, 22.65], [-5.21, 0.01, 22.61], [-5.84, 2.03, 21.46], [-4.58, 6.05, 21.46], [-3.3, 0.66, 21.42], [-7.13, -0.68, 21.47], [-5.19, -0.01, 20.33], [-5.19, 4.06, 20.28], [-5.69, -2.01, 19.15], [-4.91, 2.02, 19.11], [-7.12, 0.44, 19.12], [-3.32, -0.63, 19.07], [-1.41, 4.04, 29.2], [-1.41, 0.0, 29.2], [-2.01, 2.02, 28.53], [-0.81, 6.06, 28.53], [-3.31, 4.7, 28.51], [-10.93, -0.66, 28.51], [-1.41, 0.0, 27.36], [-1.41, 4.04, 27.36], [-2.0, 6.06, 26.2], [-0.82, 2.02, 26.2], [-10.93, 0.65, 26.18], [-3.31, 3.4, 26.18], [-1.41, 4.04, 24.99], [-1.41, 0.0, 24.99], [-2.01, 2.03, 23.81], [-0.81, 6.06, 23.81], [-3.31, 4.7, 23.81], [-10.94, -0.65, 23.81], [-1.41, 0.0, 22.66], [-1.41, 4.04, 22.62], [-2.0, 6.08, 21.4], [-0.82, 2.01, 21.39], [-10.93, 0.66, 21.43], [-3.31, 3.39, 21.43], [-1.41, 4.04, 20.22], [-1.41, 0.0, 20.16], [-2.21, 2.04, 19.12], [-0.62, 6.05, 19.13], [-3.28, 4.66, 19.06], [-10.96, -0.6, 19.07]], "largest_force_eV_per_A": 0.039}, "run_times": ["structure search with the learned potential PET-MAD and D3 (186 atoms): 272 s on 16 vCPUs (AMD EPYC).", "r²SCAN+rVV10 relaxation of a slab in our DFT code, 7 runs (90 to 186 atoms): 46 to 485 s each on 16 vCPUs (AMD EPYC, Intel Xeon).", "r²SCAN+rVV10 single point of a slab in our DFT code, 7 runs (90 to 186 atoms): 53 to 946 s each on 16 vCPUs (AMD EPYC, Intel Xeon)."]}